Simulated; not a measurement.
{"formula": "MgPd2Al2", "space_group": "P-3m1", "property": "relaxed structure and formation energy", "method": {"name": "r²SCAN", "program": "dft", "known_error": "On alloys and other crystals with few anions or none in our tests, it missed measured formation enthalpies by 0.05 eV per atom and volumes by 1.5% on average. Its competing phases and elements may have used any of our builds. Put on one zero, their energies agreed within 0.13 meV per atom in nine of ten, but about one magnetic run in fifty ended in another state."}, "notes": ["A learned potential took the relaxation's first steps, and DFT finished it. No distortion of lower symmetry was looked for, except any that an order of spins or orbitals brings, so the crystal may be unstable against one.", "The hull is built from a list of measured and predicted phases of these elements, in the same method. Most of those were relaxed by a learned potential and then loosely by DFT, which in a few left the potential's cell as it was.", "In our tests the cohesive energies of 22 transition metals missed by 0.4 eV per atom on average, and a compound carries its elements' errors in proportion.", "The states at the Fermi level are averaged over about 0.1 eV.", "The formation energy is relative to hcp Mg, fcc Pd (ferromagnetic in r²SCAN, unlike the real metal; the moments lower that metal by about 10 meV per Pd atom) and fcc Al."], "structure": {"cell": {"a": 4.327, "c": 5.137}, "sites": [["Mg", "1a", 0, 0, 0], ["Pd", "2d", "1/3", "2/3", 0.1642], ["Al", "2d", "1/3", "2/3", 0.6498]], "relaxed_in": "r²SCAN", "before_relaxation": {"source": "a calculated one from the Alexandria database", "space_group": "P-3m1", "cell": {"a": 4.36, "c": 5.173}, "sites": [["Mg", "1a", 0, 0, 0], ["Pd", "2d", "1/3", "2/3", 0.1658], ["Al", "2d", "1/3", "2/3", 0.6517]]}}, "values": {"formation_energy_eV_per_atom": -0.713, "energy_above_hull_meV_per_atom": 61, "cohesive_energy_eV_per_atom": 4.13, "band_gap_eV": 0.0, "states_at_fermi_level_per_eV_per_atom": 0.35, "unenhanced_sommerfeld_coefficient_mJ_per_K2_per_mol_of_atoms": 0.82, "density_g_per_cm3": 5.8, "volume_Å3_per_atom": 16.66, "magnetic_order": "none", "dimensions_of_bonding": 3, "is_polar": false, "nearest_neighbours_Å": {"Pd–Al": 2.49, "Mg–Pd": 2.64}, "neighbours": {"Mg": "6 Pd at 2.64 Å and 6 Al at 3.08 Å", "Pd": "5 Al (1 at 2.49, 1 at 2.64 and 3 at 2.67 Å), 3 Mg at 2.64 Å and 3 Pd at 3.01 Å", "Al": "5 Pd (1 at 2.49, 1 at 2.64 and 3 at 2.67 Å), 3 Al at 2.93 Å and 3 Mg at 3.08 Å"}, "lowest_mixture_of_other_formulas": [{"formula": "Mg3Pd2Al", "space_group": "Fd-3m", "share_of_atoms": 0.4, "formation_energy_eV_per_atom": -0.647, "structure_is_by_analogy": true}, {"formula": "Pd2Al3", "space_group": "P-3m1", "share_of_atoms": 0.333, "formation_energy_eV_per_atom": -0.804, "structure_is_from": "the Materials Project"}, {"formula": "PdAl", "space_group": "P2_13", "share_of_atoms": 0.267, "formation_energy_eV_per_atom": -0.926, "structure_is_from": "the Materials Project"}], "energy_above_that_mixture_meV_per_atom": 61}, "notes_on_the_results": {"notes": ["Another structure of this formula, one from Alexandria in space group P4/mbm, lies 25 meV per atom below the crystal. That structure has a formation energy of −0.738 eV per atom and 15.7 Å³ per atom, and is listed with 10 atoms in its primitive cell. On its own mesh of k-points, that structure's gap is zero in r²SCAN.", "No lower state came from starting with parallel spins."]}, "run_times": {"relaxation_and_ground_state": ["The learned potential PET-MAD, first guess at the structure, which DFT may not use (5 atoms): 7 s on 4 vCPUs (AMD EPYC).", "r²SCAN single point, 5 runs (5 atoms): from 3 s (448 k-points, light settings) to 7 s (1,152 k-points) on 4 vCPUs (Intel Xeon), summing to 25 s.", "r²SCAN relaxation (5 atoms, 486 k-points, 5 steps): 7 s on 4 vCPUs (Intel Xeon).", "r²SCAN relaxation (5 atoms, 1,152 k-points, 4 steps): 5 s on 16 vCPUs (Intel Xeon).", "r²SCAN single point with band energies (5 atoms, 486 k-points, bands at 329 k-points): 12 s on 4 vCPUs (Intel Xeon).", "Together these used 4.7 vCPU-minutes."]}}